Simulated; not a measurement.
{"formula": "BaPt2Al", "space_group": "Pmmn", "property": "Bader charges", "method": {"name": "r²SCAN, with Bader's analysis of the density", "program": "our DFT code", "known_error": "In our tests on over 100 crystals, our DFT code's and VASP's mean charges of an element differed by 0.01 e in the median, and by about 0.3 e at most, in perchlorates, where our DFT code's match a calculation with all the electrons."}, "notes": ["A Bader charge is not an oxidation state: in a salt it's usually smaller, and in an alloy it also counts how the atoms share the space.", "Our own script averages the atoms' charges, and gives any maximum of the density on a bond between two like atoms of a non-metal or metalloid to those atoms.", "Electrons between the atoms, as in an electride, count as an atom's unless the density has a maximum there.", "The values leave out spin–orbit coupling."], "values": {"mean_charges_e": {"Ba": 1.31, "Pt": -1.62, "Al": 1.92}, "mean_basin_volumes_Å3": {"Ba": 27.6, "Pt": 29.5, "Al": 8.5}}, "structure": {"origin_choice": 2, "cell": {"a": 4.323, "b": 6.991, "c": 6.291}, "sites": [["Ba", "2a", 0.25, 0.25, 0.1319], ["Pt", "4e", 0.25, 0.0555, 0.627], ["Al", "2b", 0.25, 0.75, 0.3977]], "relaxed_in": "r²SCAN", "starting_structure": "a calculated one from the Alexandria database"}, "ground_state": {"method": "r²SCAN", "program": "our DFT code", "energy_above_hull_meV_per_atom": 17, "magnetic_order": "none"}, "run_times": {"this_property": ["Our DFT code, r²SCAN single point with Bader charges (8 atoms, 480 k-points): 29 s on 4 vCPUs (AMD EPYC)."]}}